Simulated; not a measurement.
{"formula": "Mg3CdCl8", "space_group": "R-3m", "property": "effective masses", "method": {"name": "r²SCAN+rVV10 without spin–orbit coupling or phonons, as the bare bands' conductivity masses, averaged over each edge's carriers at 300 K", "program": "The DFT code and BoltzTraP2 26.3.1", "known_error": "In our tests against HSE06 with spin–orbit coupling, r²SCAN's mean masses were 8% off for the electrons of 12 semiconductors and 13% off for the holes of nine, which were mostly too light."}, "notes": ["A carrier's mass is the harmonic mean over directions.", "The distance to the next band is the least at one k-point, among the states within 0.1 eV of the edge.", "Coordinates of k are in the reciprocal axes of the conventional cell.", "The remaining notes are on the crystal's structure and ground state.", "The gap of a halide in r²SCAN+rVV10 is typically 25 to 35% too narrow, by our tests."], "values": {"electron_mass_mₑ": 0.5, "electron_masses_by_direction_mₑ": {"in the ab plane": 0.44, "along c": 0.68}, "electron_density_of_states_mass_mₑ": 0.49, "effective_density_of_conduction_states_at_300_K_per_cm3": 8.7e+18, "conduction_bottom_at": "Γ", "distance_to_the_next_conduction_band_eV": 1.5, "hole_mass_mₑ": 2.5, "hole_masses_by_direction_mₑ": {"in the ab plane": 2.3, "along c": 2.9}, "hole_density_of_states_mass_mₑ": 7.9, "effective_density_of_valence_states_at_300_K_per_cm3": 5.6e+20, "valence_top_at": "zone-boundary point k = (0, 0.5, 1)", "distance_to_the_next_valence_band_eV": 0.0}, "structure": {"cell": {"a": 7.364, "c": 17.52}, "sites": [["Mg", "9d", 0.5, 0, 0.5], ["Cd", "3b", 0, 0, 0.5], ["Cl", "6c", 0, 0, 0.2446], ["Cl", "18h", 0.1601, 0.8399, 0.0873]], "relaxed_in": "r²SCAN+rVV10", "starting_structure": "a calculated one from the Alexandria database"}, "ground_state": {"method": "r²SCAN+rVV10", "program": "dft", "energy_above_hull_meV_per_atom": 8, "magnetic_order": "none"}, "notes_on_the_results": {"notes": ["The remaining notes are on the crystal's structure and ground state.", "The crystal's relaxation began in space group C2/m with 12 atoms in the primitive cell, and ended within 0.03 Å of the higher symmetry of space group R-3m."]}, "run_times": {"this_property": ["r²SCAN+rVV10 single point with band energies, 6 runs (12 atoms, 36 k-points): from 7 s (bands at 57 k-points) to 36 s (bands at 320 k-points) on 16 vCPUs (Intel Xeon), summing to 2.0 min.", "BoltzTraP2, band interpolation and Boltzmann transport (12 atoms, 7 bands, 764 irreducible k-points): 28 s on 4 vCPUs (Intel Xeon).", "Together these used 34 vCPU-minutes."]}}